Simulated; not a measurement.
{"formula": "Zr3Ni4Bi2Sb2", "space_group": "I-42m", "property": "lattice thermal conductivity", "of": {"temperature_K": 600}, "method": {"name": "the phonons' Boltzmann equation with three-phonon, four-phonon and isotope scattering, and wave-like tunnelling between branches, on forces from r²SCAN", "program": "The DFT code, phono3py 4.13 and FourPhonon 1.3, with our own scripts for the force constants", "known_error": "In our test of r²SCAN near 300 K on 44 crystals that are bonded in three dimensions, it lay typically 13% above single crystals' measured values and 50% above polycrystals', and one in ten was off by a factor of 2."}, "notes": ["The crystal is taken as perfectly ordered, and any mixing of its elements on one kind of site, as in a solid solution, would usually lower the conductivity, and greatly if their masses differ widely.", "The conductivity is a mean over directions, for the perfect lattice as it is at 0 K, whether or not that survives to this temperature.", "The force constants were fitted to the forces in 126 randomly displaced supercells, with Born charges found by perturbation theory with r²SCAN.", "The strongest bonds set the cubic forces' share, which says little of a loosely held atom.", "The carriers' medians are weighted by the heat that each mode carries, and that of the free path needn't be the product of the other two. These medians follow whichever modes still carry the heat, so more scattering can raise them.", "Branches are counted from the lowest at each wavevector.", "The phonons' mesh has 810 wavevectors, and a listed mode's share of the heat is that of all its equivalent wavevectors together. The modes nearest Γ also stand for the longer waves that the mesh misses, so their shares, and those of the lowest frequencies, depend on the mesh.", "Tunnelling between branches is in the conductivity, and is left out of the shares of the heat and of the medians.", "Wavevectors q are in the reciprocal axes of the conventional cell.", "The vibrations are calculated without spin–orbit coupling, which can shift them with such heavy atoms.", "The remaining notes are on the crystal's structure and ground state.", "Without spin–orbit coupling, the gap in r²SCAN of a compound of Pb, Bi or Po can be far wider than the real one, as it is in PbTe and Bi₂Te₃."], "structure": {"cell": {"a": 6.12, "c": 12.205}, "sites": [["Zr", "2a", 0, 0, 0], ["Zr", "4d", 0, 0.5, 0.25], ["Ni", "8i", 0.2379, 0.2379, 0.1334], ["Bi", "4c", 0, 0.5, 0], ["Sb", "4e", 0, 0, 0.2619]], "relaxed_in": "r²SCAN", "starting_structure": "a calculated one from the Open Quantum Materials Database"}, "values": {"conductivity_W_per_m_K": 3.1, "conductivity_by_axis_W_per_m_K": {"a": 3.2, "b": 3.2, "c": 2.9}, "isotopically_pure_conductivity_W_per_m_K": 3.1, "conductivity_in_100_nm_grains_W_per_m_K": 2.1, "conductivity_by_axis_within_one_100_nm_grain_W_per_m_K": {"a": 2.2, "b": 2.2, "c": 1.9}, "frequency_below_which_heat_is_carried_in_100_nm_grains_cm-1": {"50%": 56, "90%": 138}, "percent_of_heat_by_the_lowest_three_branches_in_100_nm_grains": 63, "lattice_thermal_diffusivity_mm2_per_s": 1.6, "isochoric_heat_capacity_MJ_per_m3_K": 1.96, "heat_carriers": {"median_free_path_nm": 39, "median_speed_km_per_s": 2.4, "median_lifetime_ps": 15, "percent_of_heat_capacity_that_carries_half_the_heat": 0.68}, "frequency_below_which_heat_is_carried_cm-1": {"50%": 44, "90%": 124}, "percent_of_heat_by_frequency_cm-1": {"0 to 20": 8, "20 to 40": 40, "40 to 60": 19, "60 to 80": 7, "80 to 100": 11, "100 to 120": 4, "120 to 140": 4, "140 to 160": 2, "over 160": 4}, "percent_of_heat_by_branch": {"1": 23, "2": 25, "3": 26, "4": 3, "5": 5, "6": 2, "7 to 33": 16}, "modes_that_carry_the_most_heat": [{"branch": 3, "at": "q = (1/9, 0, 1/5)", "equivalent_wavevectors": 8, "frequency_cm-1": 38, "speed_km_per_s": 4.4, "lifetime_ps": 26, "percent_of_heat": 4.8}, {"branch": 3, "at": "q = (1/9, 0, 0)", "equivalent_wavevectors": 4, "frequency_cm-1": 29, "speed_km_per_s": 4.7, "lifetime_ps": 34, "percent_of_heat": 4.3}, {"branch": 2, "at": "q = (1/9, 0, 0)", "equivalent_wavevectors": 4, "frequency_cm-1": 16, "speed_km_per_s": 2.6, "lifetime_ps": 81, "percent_of_heat": 3.4}, {"branch": 2, "at": "q = (1/9, 0, 1/5)", "equivalent_wavevectors": 8, "frequency_cm-1": 23, "speed_km_per_s": 2.8, "lifetime_ps": 41, "percent_of_heat": 3.0}, {"branch": 1, "at": "q = (1/9, 0, 1/5)", "equivalent_wavevectors": 8, "frequency_cm-1": 21, "speed_km_per_s": 2.5, "lifetime_ps": 48, "percent_of_heat": 3.0}, {"branch": 3, "at": "q = (0, 0, 1/5)", "equivalent_wavevectors": 2, "frequency_cm-1": 26, "speed_km_per_s": 4.7, "lifetime_ps": 53, "percent_of_heat": 3.0}, {"branch": 3, "at": "q = (1/9, 1/9, 1/5)", "equivalent_wavevectors": 8, "frequency_cm-1": 46, "speed_km_per_s": 4.1, "lifetime_ps": 17, "percent_of_heat": 2.5}, {"branch": 3, "at": "q = (1/9, 1/9, 0)", "equivalent_wavevectors": 4, "frequency_cm-1": 40, "speed_km_per_s": 4.3, "lifetime_ps": 22, "percent_of_heat": 2.0}], "heat_capacity_weighted_anharmonic_linewidth_percent_of_frequency": 1.6, "cubic_forces_at_classical_thermal_displacements_percent_of_harmonic": 19, "four_phonon_percent_of_heat_carrying_phonons_scattering": 5, "tunnelling_percent_of_conductivity": 6}, "ground_state": {"method": "r²SCAN", "program": "dft", "energy_above_hull_meV_per_atom": 0, "magnetic_order": "none"}, "notes_on_the_results": {"notes": ["The conductivity would be 5% higher without four-phonon scattering, and unchanged in the relaxation-time approximation.", "Our own correction for the longest sound waves, which phono3py's mesh samples poorly, gives 13% of the conductivity.", "The grains' walls are taken to scatter every phonon. The conductivity in grains includes 0.19 W/(m K) of tunnelling, which was calculated again with the walls' scattering added to the modes' widths. The values by axis within one grain include tunnelling.", "Tunnelling isn't calculated again for the mean values without four-phonon scattering and with one isotope of each element, but is held at 0.19 W/(m K).", "By the fitted force constants, the lowest optical mode at Γ is 74 cm⁻¹, moving the atoms mostly perpendicular to c, with 86% of its kinetic energy on Bi; and the lowest mode of the waves that double the cell, at q = (1/2, 1/2, 0), is 53 cm⁻¹, moving the atoms mostly perpendicular to c, with 91% of its kinetic energy on Bi. A mode can be low because its atoms are heavy, so these shares needn't show which atom is held most loosely.", "A separate calculation of its harmonic spectrum, by frozen waves, found no imaginary mode at its own wavevectors."]}, "run_times": {"this_property": ["Drawing of randomly displaced supercells: 1 s on 4 vCPUs (AMD EPYC).", "r²SCAN single point, 102 runs: from 7 s (44 atoms, 2×2×2 k-mesh) to 40 s (55 atoms, 16 k-points) on 16 vCPUs (AMD EPYC), summing to 35 min.", "r²SCAN single point, 28 runs (33 atoms): from 24 s (9 k-points) to 50 s (12 k-points) on 4 vCPUs (AMD EPYC), summing to 17 min.", "r²SCAN DFPT permittivity and Born charges with their ground state (11 atoms, 5×5×5 k-mesh, further k-points of its own for the field's response): 46 s on 16 vCPUs (AMD EPYC).", "phono3py and FourPhonon, phonon Boltzmann transport with three-phonon scattering and randomly sampled four-phonon processes, after a fit of force constants to given forces (11 atoms, 810 three-phonon q-points): 3.2 min on 16 vCPUs (Intel Xeon).", "Together these used 11 vCPU-hours."]}}